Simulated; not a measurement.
{"formula": "C7H9Cl4Hg2NO", "space_group": "P-1", "property": "surface energy and band edges", "of": {"face": "(-1 1 1)", "termination": "H, with H at 0.09 Å and H at 0.55 Å beneath it as cut"}, "method": {"name": "r²SCAN+rVV10 on a slab, with HSE06 for the band edges that are marked so", "program": "dft", "known_error": "In our tests on ten faces, ionisation energies were on average 0.4 eV off in HSE06 and 0.8 in r²SCAN, and up to 1.1 and 1.7 too low (MgO), and seven faces' affinities 0.3 and 0.4 eV off on average, and up to 0.9 and 1.2; the surface energy is untested."}, "notes": ["Layers, chains or molecules can stay where the learned potential left them, with forces under the limit, so the outer atoms' moves are unsure.", "The cut isn't flat, but goes round some atoms.", "The cut breaks 1.5 Hg–Cl (2.93 Å) bonds per nm², besides 1.5 Hg–Cl (3.00 Å) contacts, for the two new faces together.", "The slab is bare and stoichiometric. A learned potential (PET-OMat) chose its cut and starting positions, from which r²SCAN+rVV10 relaxed it, with its middle held. A reconstruction may have been missed.", "The values leave out spin–orbit coupling.", "The remaining notes are on the crystal's structure and ground state.", "The gap in r²SCAN+rVV10 is typically 20 to 30% too narrow, by our tests."], "structure": {"cell": {"a": 7.367, "b": 9.484, "c": 9.542, "alpha": 77.06, "beta": 78.83, "gamma": 87.79}, "sites": [["N", "2i", 0.2197, 0.1885, 0.0246], ["H", "2i", 0.0562, -0.0098, 0.3533], ["H", "2i", 0.0622, 0.1815, 0.2965], ["H", "2i", 0.1721, 0.8368, 0.1847], ["H", "2i", 0.2529, 0.8167, 0.9243], ["H", "2i", 0.2873, 0.2806, 0.8039], ["H", "2i", 0.3044, 0.0455, 0.7283], ["H", "2i", 0.279, 0.0979, 0.4628], ["H", "2i", 0.3885, 0.9812, 0.35], ["H", "2i", 0.5165, 0.7516, 0.6744], ["Hg", "2i", 0.2312, 0.5158, 0.5508], ["Hg", "2i", 0.2564, 0.3931, 0.0773], ["C", "2i", 0.1411, 0.0826, 0.2877], ["C", "2i", 0.1855, 0.0679, 0.1322], ["C", "2i", 0.1982, 0.9327, 0.0971], ["C", "2i", 0.2423, 0.9218, 0.9521], ["C", "2i", 0.2617, 0.1793, 0.8836], ["C", "2i", 0.2723, 0.0479, 0.8433], ["C", "2i", 0.3167, 0.0844, 0.3501], ["O", "2i", 0.4331, 0.2001, 0.2617], ["Cl", "2i", 0.0487, 0.307, 0.5583], ["Cl", "2i", 0.1394, 0.5649, 0.8192], ["Cl", "2i", 0.3667, 0.5805, 0.1622], ["Cl", "2i", 0.465, 0.7026, 0.4661]], "relaxed_in": "r²SCAN+rVV10", "starting_structure": "a measured one from the Crystallography Open Database", "slab": {"atoms": 240, "thickness_A": 24.1, "surface_cell": {"a": 11.85, "b": 12.23, "gamma": 66.1}}}, "values": {"surface_energy_J_per_m2": 0.16, "ionisation_energy_eV": 6.92, "electron_affinity_eV": 3.64, "ionisation_energy_hse06_eV": 7.42, "electron_affinity_hse06_eV": 3.28, "gap_at_face_eV": 3.28, "tensile_surface_stress_averaged_over_directions_N_per_m": 0.1, "outer_atoms_move_out_from_slab_middle_A": {"H": -0.09}}, "ground_state": {"method": "r²SCAN+rVV10", "program": "dft", "energy_above_hull_meV_per_atom": 179, "magnetic_order": "none"}, "run_times": {"this_property": ["The learned potential PET-OMat, first guess at the structure, which DFT may not use (48 atoms): 13 s on 4 vCPUs (Intel Xeon).", "The learned potential PET-OMat, screening and relaxations of candidate slabs, 4 runs: from 3.8 min (at most 128 atoms, 1 face) to 25 min (at most 128 atoms, 10 faces) on 16 vCPUs, summing to 42 min.", "r²SCAN+rVV10 relaxation in a fixed cell, 10 runs (cell with vacuum): from 92 s (96 atoms, 4 k-points, 18 steps) to 11 min (240 atoms, 4 k-points, 23 steps) on 16 vCPUs, summing to 36 min.", "r²SCAN+rVV10 single point, 18 runs: from 9 s (48 atoms, 20 k-points) to 91 s (240 atoms, 4 k-points, cell with vacuum) on 16 vCPUs, summing to 9.9 min.", "r²SCAN+rVV10 single point with band energies, 7 runs: from 8 s (48 atoms, 12 k-points, bands at 1 k-point) to 6.8 min (240 atoms, 4 k-points, bands at 14 k-points, cell with vacuum) on 16 vCPUs, summing to 13 min.", "HSE06 single point with band energies (48 atoms, 12 k-points, bands at 2 k-points): 69 s on 32 vCPUs (AMD EPYC).", "HSE06 single point, 5 runs (cell with vacuum): from 91 s to 2.7 min (both of those: 96 atoms, 4 k-points) on 16 vCPUs, summing to 9.7 min.", "Together these used 30 vCPU-hours.", "These runs were for 5 cuts of its faces together."]}}